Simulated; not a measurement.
{"formula": "Hg2ZnTe3", "space_group": "Cc", "property": "point defect", "of": {"defect": "Zn on Hg's site", "site": ["Hg", "4a", 0.0037, 0.2551, 0.4996]}, "method": {"name": "HSE06 supercell at one k-point, with the atoms held where r²SCAN+rVV10 left them after a search in PBEsol, and corrected for its size", "program": "VASP 6.6.1, with our DFT code for the band gap and the permittivities, and pydefect 0.10.1 for the correction", "known_error": "This sort of defect wasn't checked systematically, but donors' levels deeper than 0.1 eV were 0.3 eV from measured ones on average, and anion vacancies' 0.5 eV."}, "notes": ["Charges from +2 to −2 were calculated, in a supercell of 48 atoms whose images lie 11.9 Å apart. There, at one mean-value k-point, away from Γ, VASP relaxed 16 defect structures with PBEsol, and then, with r²SCAN+rVV10, the best at each charge that the defect held. A relaxation stops, often at its first step in the second functional, once it is predicted to gain under 4 meV more in the first or 8 meV in the second, and that gain is counted. One that runs out of steps may have up to 50 meV left. The size correction (after Kumagai and Oba) uses a static permittivity of 16.3 to 16.6 by axis, from our DFT code's perturbation theory with r²SCAN. That functional gives this crystal a direct gap of only 0.23 eV, so the permittivity is a rough one, from a coarse k-mesh that avoids the points of high symmetry. Of two sites it is on the one that is lowest at a charge of 0, by 0.01 eV in PBEsol. Its other charges were started only there, and on another site its levels may differ.", "An electron that might trap itself beside it wasn't sought. Only the nearest neighbours are listed, so longer bonds may be left out.", "The remaining notes are on the crystal's structure and ground state.", "With spin–orbit coupling a gap in r²SCAN+rVV10 is usually too narrow, so it needn't be nearer the real one than the gap without."], "caution": "The crystal's structure or ground state is in some doubt; see the notes after the results.", "values": {"host_band_gap_eV": 0.66, "stable_charges": [0], "transition_levels": []}, "structure": {"cell": {"a": 7.79, "b": 13.539, "c": 7.785, "beta": 109.25}, "sites": [["Hg", "4a", 0, 0.0847, 0], ["Hg", "4a", 0.0037, 0.2551, 0.4996], ["Zn", "4a", 0.0009, 0.42, 0.9984], ["Te", "4a", 0.1163, 0.4261, 0.3588], ["Te", "4a", 0.1212, 0.2603, 0.8824], ["Te", "4a", 0.1428, 0.0846, 0.3833]], "relaxed_in": "r²SCAN+rVV10", "starting_structure": "a calculated one from the Alexandria database"}, "ground_state": {"method": "r²SCAN+rVV10", "program": "our DFT code", "energy_above_hull_meV_per_atom": 5, "magnetic_order": "none"}, "notes_on_the_results": {"notes": ["VASP then ran HSE06 on one of the defect's structures and on the perfect cell, with the atoms held. Those are the states that were stable in r²SCAN or might become so, and the hybrid hasn't tested any other charge. The valence-band top is the perfect cell's highest level, moved by r²SCAN's step from its k-point to the true top, and the gap of 0.7 eV is HSE06's by our DFT code. Spin–orbit coupling is left out, and may narrow that gap by up to a few tenths of an eV.", "The defect is neutral at every Fermi level, with no level found in the gap. No positive state was found to be stable in the gap. No negative state was found to be stable in the gap.", "Counting from the valence-band top, the study from r²SCAN+rVV10's energies, in the same gap, has no level in the gap.", "At a charge of 0, it has 4 Te at 2.67 Å, where Hg had 4 Te at 2.82 Å.", "The remaining notes are on the crystal's structure and ground state.", "In r²SCAN+rVV10, a gap as narrow as this crystal's is often half the real one, or less."]}, "run_times": {"this_property": ["Our DFT code, r²SCAN single point, 2 runs (12 atoms): 32 s (3×3×3 k-mesh) and 72 s (108 k-points) on 4 vCPUs (Intel Xeon).", "Our DFT code, r²SCAN single point with band energies, 4 runs (12 atoms): from 21 s (60 k-points, bands at 4 k-points) to 75 s (4×4×4 k-mesh, bands at 94 k-points) on 4 vCPUs, summing to 2.6 min.", "Our DFT code, HSE06 single point (12 atoms, 36 k-points): 1.7 min on 16 vCPUs (AMD EPYC).", "Our DFT code, HSE06 single point with band energies (12 atoms, 36 k-points, bands at 5 k-points): 4.6 min on 16 vCPUs (Intel Xeon).", "Our DFT code, r²SCAN DFPT permittivity and Born charges with their ground state (12 atoms, 3×3×3 k-mesh): 14 min on 4 vCPUs (AMD EPYC 9R45).", "Our DFT code, r²SCAN DFPT Γ-point phonons with their ground state (12 atoms, 3×3×3 k-mesh): 3.7 min on one H100 GPU.", "pydefect, finite-size charge corrections, 12 runs: 2 to 5 s each on 4 vCPUs (AMD EPYC), summing to 35 s.", "Its runs, timed or not, include those on the perfect crystal, and the semilocal search for the defect's structures."]}}